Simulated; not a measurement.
{"material": "amorphous SiO₂/largely crystalline HfO₂ with an oxide layer of 75% Ti and 25% Eu", "family": "dipole layers between amorphous silica and largely crystalline hafnia", "design": {"dopant": "Eu", "codopant": "Ti", "share": 75}, "added_cations_1e14_per_cm2": {"Eu": 1.81, "Ti": 5.44}, "method": "Learned potentials made this structure. NEP89 quenched the two films, and PET-MAD relaxed them, and then, with every mass set to 25 u, melted the middle of the stack at 5000 K, held it at 3200 K for 4.5 ps, cooled it to 1400 K in 9 ps and then to 100 K, and relaxed it. r²SCAN in VASP at 420 eV (PAW, Γ point, dipole correction) then relaxed it for up to 12 steps, towards 0.12 eV/Å. Atoms tagged 0 stayed where the potentials put them, and those tagged 2 moved as one body. A threshold shift is the vacuum step of a blank, which is the same stack with a layer of HfO₂, less this stack's. The learned potential is poor for open 4f shells, so it melted Y in place of Eu, and only the DFT relaxation tells the two apart. There Eu is trivalent, with its 4f electrons held in the core, so their levels are left out of the gap. Our DFT code has no PAW file of Eu, Gd or Yb with 4f in the core, so VASP calculated these cells. The undoped ones are our DFT code's.", "check_against_measurements": "This method missed its check: for six elements, differences between mean shifts were 0.32 V off, where 0.25 was allowed and predicting no change gives 0.44. That supports a large change's direction, and not its size. The other quantities are unchecked. No measured shift was compared for Eu. Measured with Ti alone, in other stacks: about +0.25 V for 1 nm of its oxide (Maeng et al., Applied Physics Letters 96, 082905, 2010).", "limits": "There is no silicon channel, gate metal or fixed charge, and the layer was put at the interface by hand. The potentials have no explicit long-range electrostatics. PET-MAD's energies favour large dipoles more than r²SCAN's do, so it probably exaggerates differences between layers. The slab's free faces can set its gap. The melt's height is fixed by an assumed volume for each oxide, which the added thickness mostly repeats.", "note": "This is one small glass. Its step scatters from glass to glass by 0.6 to 1.2 V, depending on the layer, so only the mean of many is a prediction. A state's shares are of its weight inside VASP's PAW spheres, and another division would give other shares.", "zero_of_the_shifts": "The blank only adds HfO₂ to HfO₂, which should shift nothing, yet its vacuum step lies 0.26 ± 0.05 V from that of the stack with no layer, for an unknown cause. So the zero of these shifts is unsure by about that much, and those from the blank were mostly more negative than the measured ones. This layer's mean shift is negative from the blank and positive from the stack with no layer, so the calculation doesn't show which way it moves a threshold.", "threshold_shift_of_all_cells_V": {"mean": -0.197, "standard_error": 0.057, "cells": 125, "mean_from_the_stack_with_no_layer": 0.061}, "r2SCAN": {"vacuum_step_hafnia_less_silica_eV": -1.073, "slab_gap_eV": 2.964, "highest_filled_state_shares": {"O": 0.94, "Si": 0.0, "Hf": 0.06, "Ti": 0.0, "Eu": 0.0}, "lowest_empty_state_shares": {"O": 0.1, "Si": 0.0, "Hf": 0.03, "Ti": 0.86, "Eu": 0.01}, "threshold_shift_V": -0.388, "largest_force_left_eV_per_angstrom": 0.069, "dopants": {"Eu": {"effective_coordination_number": 5.58, "oxygen_bond_angstrom": 2.346, "share_of_its_oxygens_on_Si": 0.2, "share_of_its_oxygens_on_Hf": 0.6}, "Ti": {"effective_coordination_number": 4.6, "oxygen_bond_angstrom": 1.885, "share_of_its_oxygens_on_Si": 0.38, "share_of_its_oxygens_on_Hf": 0.38}}, "Si_O_Si_bridges": 43, "oxygens_on_one_Si": 10, "O_O_bonds": 0}, "structure_from_the_learned_potentials": {"cell_angstrom": [10.5, 10.5, 29.0], "elements": "O Si O O O O O O O O O O O Si Si Si O O Si Si O O O O Si Si O Si Si O Si O Si O O O O Si O Si Si O O O Si O O O O O Si O O O O O O O Si O Si O Si O O Si Si Si Si O O O Hf O O Hf Hf O O O O O O O O O O O O Hf O O O Hf O Hf O O O O O O Hf O Hf O O Hf Hf Hf O O Hf O O O Hf Hf O O O O Hf O Hf Hf O Hf O Hf O Hf O O Hf Hf O O O Hf O O O Hf Ti O O O O O O Ti Eu O O Ti Eu O O Ti O Ti O O O Ti O", "tags": "01100111000100001100110111110001100100111000001010010110000111100011001111121122222111212221111211212221112211212222112211212122112221122211121211111111111111111111111", "positions_angstrom": [[9.02, 7.674, 5.983], [9.814, 8.042, 11.066], [2.992, 7.127, 10.631], [6.569, 7.898, 8.593], [5.704, 0.952, 7.634], [3.055, 8.574, 12.701], [6.269, 4.313, 11.95], [2.707, 1.63, 9.682], [7.184, 9.766, 6.045], [5.627, 4.313, 5.417], [6.888, 3.154, 7.302], [1.51, 3.146, 11.377], [9.786, 10.264, 5.942], [10.114, 6.482, 6.321], [3.222, 9.884, 6.263], [6.782, 3.162, 5.673], [9.804, 7.476, 12.585], [1.799, 6.309, 12.97], [4.653, 4.762, 6.682], [9.652, 3.538, 5.957], [5.719, 6.22, 10.334], [0.48, 7.362, 10.202], [3.261, 10.345, 7.815], [5.859, 2.866, 9.642], [5.802, 5.881, 11.905], [1.925, 7.822, 9.641], [1.988, 9.462, 9.713], [6.764, 7.517, 14.277], [9.175, 4.836, 8.579], [6.327, 1.685, 5.183], [5.993, 0.391, 6.111], [6.923, 10.032, 10.122], [3.648, 10.065, 12.87], [0.166, 2.249, 5.816], [3.303, 5.57, 6.258], [9.891, 3.988, 12.564], [5.41, 5.811, 7.648], [2.508, 6.942, 6.675], [5.189, 9.973, 12.286], [5.659, 2.997, 11.235], [7.689, 8.828, 9.284], [2.224, 7.022, 8.268], [3.272, 8.268, 6.183], [9.987, 6.098, 7.913], [8.67, 9.215, 6.473], [1.891, 0.118, 5.642], [8.378, 7.822, 10.361], [4.352, 3.371, 7.519], [6.382, 1.673, 11.793], [10.084, 5.055, 5.511], [0.534, 0.724, 6.345], [9.92, 4.367, 9.952], [1.067, 7.062, 5.964], [0.864, 8.106, 14.991], [6.85, 1.075, 15.539], [8.748, 9.251, 8.095], [8.274, 3.358, 5.102], [9.363, 3.619, 7.541], [5.638, 2.512, 8.108], [2.925, 0.8, 12.102], [6.556, 0.07, 11.613], [4.342, 6.11, 12.567], [10.4, 3.403, 11.156], [4.597, 10.316, 5.543], [0.81, 0.624, 7.975], [6.348, 6.304, 8.848], [2.765, 2.153, 11.219], [3.055, 7.019, 12.229], [2.168, 0.381, 8.865], [7.698, 5.417, 8.843], [6.774, 6.844, 12.788], [4.073, 3.035, 11.516], [0.055, 7.353, 18.623], [0.074, 8.739, 20.24], [7.212, 9.09, 20.126], [1.994, 0.75, 23.466], [1.502, 10.48, 18.668], [0.265, 3.655, 20.21], [3.743, 7.148, 23.897], [3.743, 9.956, 23.838], [7.242, 9.957, 23.846], [7.245, 1.899, 23.896], [3.744, 4.706, 23.843], [6.018, 1.052, 18.812], [4.223, 1.473, 16.667], [1.362, 5.879, 18.651], [8.984, 4.753, 21.89], [9.616, 9.146, 17.957], [8.993, 7.474, 22.082], [8.993, 0.752, 23.468], [5.492, 10.001, 21.884], [8.858, 3.335, 15.602], [5.362, 3.783, 17.983], [5.38, 9.771, 19.669], [9.422, 6.78, 17.046], [1.994, 6.0, 23.47], [3.581, 5.826, 19.903], [3.94, 8.535, 20.29], [8.983, 10.001, 21.884], [3.362, 10.293, 14.487], [7.242, 4.708, 23.851], [5.493, 4.752, 21.889], [5.495, 0.751, 23.47], [6.873, 4.85, 15.905], [5.406, 4.922, 19.706], [3.837, 4.098, 15.542], [3.744, 1.896, 23.896], [0.245, 3.337, 22.37], [2.691, 2.659, 16.089], [2.085, 4.4, 19.684], [1.991, 4.748, 21.888], [0.628, 0.107, 13.211], [3.746, 8.586, 22.367], [1.995, 2.222, 22.078], [5.494, 7.473, 22.085], [1.991, 9.997, 21.883], [3.507, 7.402, 18.55], [9.009, 4.542, 19.751], [0.242, 9.956, 23.836], [0.245, 7.148, 23.896], [3.26, 0.564, 19.393], [10.335, 0.875, 19.337], [0.244, 8.585, 22.366], [9.404, 9.957, 15.353], [7.244, 3.342, 22.373], [9.082, 9.939, 19.781], [7.245, 7.15, 23.898], [3.745, 3.337, 22.37], [5.446, 7.151, 15.138], [1.136, 10.048, 14.99], [0.246, 1.897, 23.895], [8.992, 6.003, 23.473], [5.496, 2.224, 22.084], [10.191, 5.251, 14.835], [4.929, 5.592, 16.363], [5.495, 6.002, 23.474], [8.994, 2.225, 22.082], [0.243, 4.707, 23.841], [5.498, 6.347, 18.307], [4.308, 2.062, 18.631], [3.923, 3.377, 20.206], [1.994, 7.471, 22.08], [8.598, 4.312, 17.806], [7.243, 8.591, 22.37], [8.012, 0.275, 14.432], [1.8, 8.549, 18.28], [7.919, 10.302, 12.486], [6.788, 9.165, 14.388], [1.545, 0.526, 16.74], [9.091, 1.612, 13.705], [1.148, 2.561, 14.796], [9.756, 0.518, 12.088], [5.255, 9.893, 16.027], [9.186, 6.428, 19.694], [4.639, 9.053, 17.913], [8.641, 8.503, 16.436], [7.107, 2.834, 16.911], [8.149, 7.084, 15.049], [7.168, 3.85, 20.204], [0.329, 6.748, 13.899], [3.322, 6.605, 16.777], [10.058, 3.26, 14.259], [2.435, 3.124, 18.025], [9.814, 1.899, 10.934], [7.145, 9.044, 17.008], [8.663, 5.278, 16.101], [10.007, 9.643, 10.97]]}, "structure_after_r2SCAN": {"cell_angstrom": [10.5, 10.5, 29.0], "elements": "O Si O O O O O O O O O O O Si Si Si O O Si Si O O O O Si Si O Si Si O Si O Si O O O O Si O Si Si O O O Si O O O O O Si O O O O O O O Si O Si O Si O O Si Si Si Si O O O Hf O O Hf Hf O O O O O O O O O O O O Hf O O O Hf O Hf O O O O O O Hf O Hf O O Hf Hf Hf O O Hf O O O Hf Hf O O O O Hf O Hf Hf O Hf O Hf O Hf O O Hf Hf O O O Hf O O O Hf Ti O O O O O O Ti Eu O O Ti Eu O O Ti O Ti O O O Ti O", "tags": "01100111000100001100110111110001100100111000001010010110000111100011001111121122222111212221111211212221112211212222112211212122112221122211121211111111111111111111111", "positions_angstrom": [[9.02, 7.674, 5.983], [9.818, 8.061, 11.104], [2.979, 7.113, 10.64], [6.569, 7.898, 8.593], [5.704, 0.952, 7.634], [3.057, 8.61, 12.673], [6.267, 4.328, 11.969], [2.708, 1.62, 9.696], [7.184, 9.766, 6.045], [5.627, 4.313, 5.417], [6.888, 3.154, 7.302], [1.506, 3.156, 11.372], [9.786, 10.264, 5.942], [10.114, 6.482, 6.321], [3.222, 9.884, 6.263], [6.782, 3.162, 5.673], [9.8, 7.475, 12.616], [1.822, 6.335, 13.011], [4.653, 4.762, 6.682], [9.652, 3.538, 5.957], [5.753, 6.236, 10.355], [0.472, 7.379, 10.22], [3.261, 10.345, 7.815], [5.847, 2.89, 9.639], [5.829, 5.906, 11.933], [1.92, 7.817, 9.646], [1.984, 9.457, 9.702], [6.827, 7.511, 14.356], [9.175, 4.836, 8.579], [6.327, 1.685, 5.183], [5.993, 0.391, 6.111], [6.922, 10.028, 10.159], [3.648, 10.09, 12.898], [0.166, 2.249, 5.816], [3.303, 5.57, 6.258], [9.922, 4.032, 12.604], [5.41, 5.811, 7.648], [2.508, 6.942, 6.675], [5.21, 10.002, 12.361], [5.656, 3.021, 11.236], [7.685, 8.836, 9.294], [2.224, 7.022, 8.268], [3.272, 8.268, 6.183], [9.987, 6.098, 7.913], [8.67, 9.215, 6.473], [1.891, 0.118, 5.642], [8.39, 7.85, 10.376], [4.352, 3.371, 7.519], [6.372, 1.693, 11.783], [10.084, 5.055, 5.511], [0.534, 0.724, 6.345], [9.91, 4.372, 9.962], [1.067, 7.062, 5.964], [0.865, 8.133, 15.027], [6.874, 1.074, 15.642], [8.748, 9.251, 8.095], [8.274, 3.358, 5.102], [9.363, 3.619, 7.541], [5.638, 2.512, 8.108], [2.947, 0.837, 12.131], [6.566, 0.09, 11.652], [4.37, 6.167, 12.581], [10.397, 3.433, 11.185], [4.597, 10.316, 5.543], [0.81, 0.624, 7.975], [6.348, 6.304, 8.848], [2.767, 2.172, 11.225], [3.064, 7.044, 12.241], [2.168, 0.381, 8.865], [7.698, 5.417, 8.843], [6.805, 6.825, 12.867], [4.069, 3.068, 11.507], [0.09, 7.376, 18.76], [0.07, 8.742, 20.38], [7.204, 9.136, 20.254], [1.991, 0.783, 23.594], [1.456, 10.499, 18.734], [0.275, 3.703, 20.352], [3.74, 7.182, 24.026], [3.74, 9.989, 23.966], [7.239, 9.99, 23.974], [7.242, 1.932, 24.024], [3.74, 4.739, 23.972], [5.978, 1.108, 18.946], [4.19, 1.528, 16.764], [1.416, 5.934, 18.799], [8.98, 4.786, 22.018], [9.676, 9.165, 18.082], [8.989, 7.507, 22.21], [8.989, 0.785, 23.596], [5.489, 10.034, 22.013], [8.829, 3.391, 15.661], [5.32, 3.821, 18.12], [5.374, 9.83, 19.814], [9.523, 6.802, 17.137], [1.99, 6.034, 23.598], [3.596, 5.838, 20.042], [3.956, 8.574, 20.43], [8.979, 10.034, 22.012], [3.336, 10.285, 14.516], [7.238, 4.741, 23.98], [5.489, 4.785, 22.017], [5.491, 0.784, 23.598], [6.901, 4.926, 16.119], [5.4, 4.929, 19.847], [3.858, 4.179, 15.703], [3.74, 1.93, 24.024], [0.241, 3.37, 22.498], [2.695, 2.75, 16.201], [2.091, 4.437, 19.824], [1.988, 4.781, 22.016], [0.665, 0.178, 13.294], [3.742, 8.619, 22.495], [1.991, 2.255, 22.207], [5.49, 7.506, 22.213], [1.988, 10.03, 22.011], [3.532, 7.435, 18.719], [9.024, 4.573, 19.889], [0.238, 9.989, 23.964], [0.241, 7.182, 24.024], [3.21, 0.584, 19.448], [10.298, 0.878, 19.446], [0.241, 8.618, 22.494], [9.454, 9.99, 15.434], [7.24, 3.375, 22.501], [9.083, 9.93, 19.926], [7.242, 7.183, 24.027], [3.741, 3.37, 22.498], [5.518, 7.165, 15.244], [1.172, 10.068, 15.047], [0.242, 1.93, 24.023], [8.989, 6.036, 23.601], [5.493, 2.257, 22.212], [10.229, 5.27, 14.911], [4.96, 5.659, 16.525], [5.491, 6.035, 23.602], [8.99, 2.258, 22.21], [0.239, 4.74, 23.969], [5.512, 6.365, 18.474], [4.258, 2.094, 18.73], [3.906, 3.384, 20.335], [1.99, 7.504, 22.209], [8.71, 4.317, 17.93], [7.24, 8.624, 22.498], [8.024, 0.278, 14.519], [1.83, 8.58, 18.438], [7.924, 10.355, 12.54], [6.857, 9.16, 14.435], [1.54, 0.517, 16.804], [9.1, 1.644, 13.774], [1.147, 2.637, 14.911], [9.769, 0.558, 12.171], [5.247, 9.869, 16.114], [9.199, 6.448, 19.784], [4.71, 9.062, 18.078], [8.737, 8.521, 16.524], [7.13, 2.846, 17.097], [8.222, 7.092, 15.124], [7.177, 3.881, 20.314], [0.337, 6.762, 13.943], [3.398, 6.735, 16.899], [10.058, 3.303, 14.321], [2.427, 3.192, 18.132], [9.793, 1.93, 10.992], [7.211, 9.04, 17.08], [8.72, 5.299, 16.22], [10.036, 9.661, 11.063]]}, "run_times": ["melt and quench of 2 cells with the learned potential PET-MAD, 64 runs (167 atoms): 2,162 to 5,588 s each on 4 vCPUs (AMD EPYC, Intel Xeon).", "r²SCAN relaxation in VASP, 128 runs (167 atoms): 905 to 18,581 s each on 16 vCPUs (AMD EPYC, Intel Xeon).", "HSE06 single point in VASP, 4 runs (167 atoms): 1,545 to 2,309 s each on 16 vCPUs (AMD EPYC)."]}